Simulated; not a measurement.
{"formula": "NaGaCl4", "space_group": "P2_12_12_1", "property": "piezoelectric response", "method": {"name": "r²SCAN+rVV10, from the Berry phases and stresses of strained cells, the Born charges and the vibrations at Γ, at 0 K, with the response to a field in r²SCAN", "program": "dft", "known_error": "In our tests of r²SCAN on three crystals like wurtzite, d₃₃ was 2 to 20% from the measured one, and a soft crystal's coefficients, or those whose electrons' and atoms' parts largely cancel, can be much further off."}, "notes": ["The coefficients are the independent ones of one domain, in Voigt's notation, with x along a and y in the plane of a and b. e is for a held strain, and d for a free crystal. Both change sign in the inverted crystal.", "The remaining notes are on the crystal's structure and ground state.", "The gap of a halide in r²SCAN+rVV10 is typically 25 to 35% too narrow, by our tests."], "caution": "Some of these results are doubtful; see the notes after them.", "structure": {"cell": {"a": 6.125, "b": 9.675, "c": 10.06}, "sites": [["Na", "4a", 0.0594, 0.0373, 0.3684], ["Ga", "4a", 0.0339, 0.7369, 0.7128], ["Cl", "4a", 0.1371, 0.5586, 0.5966], ["Cl", "4a", 0.1722, 0.7293, 0.913], ["Cl", "4a", 0.1751, 0.9246, 0.6245], ["Cl", "4a", 0.1769, 0.7568, 0.2844]], "relaxed_in": "r²SCAN+rVV10", "starting_structure": "a calculated one from the Materials Project"}, "values": {"largest_longitudinal_e_C_per_m2": 0.06, "largest_longitudinal_d_pC_per_N": 3.4, "largest_shear_d_pC_per_N": 15.1, "size_of_hydrostatic_d_pC_per_N": 0.0, "largest_longitudinal_g_mV_m_per_N": 64.7, "largest_thickness_coupling_k2_percent": 0.2, "largest_shear_thickness_coupling_k2_percent": null, "largest_clamped_film_e31f_C_per_m2": 0.12, "largest_harvesting_figure_GPa": 0.28, "e_C_per_m2": {"e14": -0.01, "e25": 0.03, "e36": 0.12}, "d_pC_per_N": {"d14": -1.0, "d25": 3.7, "d36": 15.1}, "elastic_constants_GPa": {"C11": 31.6, "C12": 11.4, "C13": 11.4, "C22": 29.0, "C23": 10.0, "C33": 24.2, "C44": 6.8, "C55": 8.9, "C66": 8.1}}, "ground_state": {"method": "r²SCAN+rVV10", "program": "dft", "energy_above_hull_meV_per_atom": 0, "magnetic_order": "none"}, "notes_on_the_results": {"notes": ["The longitudinal e is largest in size along (x, y, z) = (0.58, 0.58, 0.58), at +0.06 C/m². Of that, 0.00 comes from the electrons with the atoms held, and +0.06 from the atoms' shifts, to which the vibration at 380 cm⁻¹ (64% Cl and 36% Ga, by kinetic energy) gives +0.03.", "A plate's most nearly longitudinal thickness vibration has a coupling k² of up to 0.2%, with the plate's normal along (x, y, z) = (0.54, 0.59, 0.60). Along it, the static permittivity with the cell held is 5.9, and the stiffness against stretching is 27 GPa. A shear thickness vibration's k² is too unsure to count as a result, since a small error in the forces would change it by more than a quarter.", "In a film that its substrate holds in the plane, the transverse coefficient e₃₁,f, which is the charge on its faces for a stretch in the plane, is up to 0.12 C/m² in size, with the film's normal along (x, y, z) = (0.26, 0.26, 0.93). With that normal, e₃₁,f is −0.12 C/m² for a stretch along (x, y, z) = (0.71, −0.70, 0.00), against +0.08 for one across that. Of the −0.12, −0.02 comes from the electrons with the atoms held, and −0.10 from the atoms' shifts, to which the vibration at 67 cm⁻¹ (49% Na and 47% Cl, by kinetic energy) gives −0.07. The harvesting figure e₃₁,f²/ε is up to 0.28 GPa, with the normal along (x, y, z) = (0.28, 0.28, 0.92), where the film's relative permittivity is 6.1.", "In size, the largest longitudinal d is 3.4 pC/N, along (x, y, z) = (0.58, 0.58, 0.58). The largest voltage coefficient g of a plate with electrodes on its faces, which is d over the free crystal's permittivity, both along its normal, is 64.7 mV m/N, along (x, y, z) = (0.58, 0.58, 0.57). The largest shear coefficient of any cut is 15.1 pC/N in size, with the field along c, and the shear in the plane normal to the field. The crystal isn't polar, so an equal pressure on all sides gives no polarisation.", "Those oversensitive figures came out as follows: the shear k² 1.3%."]}, "run_times": {"this_property": ["r²SCAN+rVV10 finite-difference Γ-point phonons with their ground state (24 atoms, 16 k-points): 2.6 min on 16 vCPUs (AMD EPYC).", "r²SCAN DFPT permittivity and Born charges with their ground state (24 atoms, 16 k-points, further k-points of its own for the field's response): 18 s on 16 vCPUs (AMD EPYC).", "r²SCAN+rVV10 single point with Berry-phase polarisation (24 atoms, 36 k-points): 36 s on 4 vCPUs (AMD EPYC).", "r²SCAN+rVV10 single point with Berry-phase polarisation, 6 runs (24 atoms, 36 k-points): 14 to 16 s each on 16 vCPUs (AMD EPYC), summing to 89 s.", "Together these used 72 vCPU-minutes."]}}